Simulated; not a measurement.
{"formula": "KMnVCl6", "space_group": "P312", "property": "band gap", "method": {"name": "HSE06, without phonons or spin–orbit coupling", "program": "dft", "known_error": "In our tests on 44 magnetic insulators of 3d metals, HSE06 missed the measured gap, mostly an edge of absorption, by 0.7 eV on average, and was usually too wide."}, "notes": ["The least direct gap is taken within one spin.", "HSE06's band edges were sought on its k-mesh, at points where the ground state's bands lie at or near their edges, and where its own levels pointed to a narrower gap. So a place that symmetry doesn't fix is usually taken from those bands, and is only rough.", "HSE06 can hold up moments and open a false gap in a compound that is really a metal, as many with one d electron or a mixed valence are.", "Coordinates of k are in the reciprocal axes of the conventional cell.", "The remaining notes are on the crystal's structure and ground state.", "r²SCAN+U+rVV10 can choose the wrong magnetic order, or give one to a crystal that really has none."], "caution": "The crystal's structure or ground state is in some doubt; see the notes after the results.", "structure": {"cell": {"a": 6.394, "c": 6.761}, "sites": [["K", "1a", 0, 0, 0], ["Mn", "1d", "1/3", "2/3", 0.5], ["V", "1f", "2/3", "1/3", 0.5], ["Cl", "6l", 0.3713, 0.0162, 0.2964]], "relaxed_in": "r²SCAN+U+rVV10 (U = 1.7 eV on Mn and 1 eV on V)", "starting_structure": "a calculated one from the Alexandria database"}, "values": {"band_gap_eV": 2.49, "gap_type": "indirect", "valence_top_at": "near k = (0.66, −0.33, 0.03)", "conduction_bottom_at": "Γ", "least_direct_gap_eV": 2.65, "least_direct_gap_at": "near k = (0, 0, 0.07)", "sizes_of_the_largest_moments_within_atomic_spheres_μB": {"Mn": 4.5, "V": 1.76}}, "ground_state": {"method": "r²SCAN+U+rVV10", "program": "dft", "energy_above_hull_meV_per_atom": 17, "band_gap_eV": 1.22, "magnetic_order": "ferromagnetic", "kind_of_order_is_decided_in_this_method": false}, "notes_on_the_results": {"notes": ["Both edges belong to the majority spin.", "The remaining notes are on the crystal's structure and ground state.", "The magnetic order is undecided, since the lowest states are too close to rank with confidence.", "The gap depends on the order: in r²SCAN+U+rVV10 and on the same k-points, another state, with opposed spins and no net moment, has a gap that is 0.06 eV wider."]}, "run_times": {"this_property": ["HSE06 single point with band energies (9 atoms, 48 k-points, bands at 6 k-points, spin-polarised): 46 s on 16 vCPUs (AMD EPYC)."]}}